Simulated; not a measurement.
{"formula": "MgIr3B2", "space_group": "P6/mmm", "property": "relaxed structure and formation energy", "method": {"name": "r²SCAN", "program": "our DFT code", "known_error": "On alloys and other crystals with few anions or none in our tests, it missed measured formation enthalpies by 0.05 eV per atom and volumes by 1.5% on average. Its competing phases and elements may have used any of our builds. Put on one zero, their energies agreed within 0.13 meV per atom in nine of ten, but about one magnetic run in fifty ended in another state."}, "notes": ["A learned potential took the relaxation's first steps, and DFT finished it. No distortion of lower symmetry was looked for, except any that an order of spins or orbitals brings, so the crystal may be unstable against one.", "The values with spin–orbit coupling rest on a further run, with no atom moved. All the others leave it out. In our tests on six compounds, our DFT code and VASP differed by 0.01 eV per atom on average in the coupling's effect on the formation energy.", "The hull is built from a list of measured and predicted phases of these elements, in the same method. Most of those were relaxed by a learned potential and then loosely by DFT, which in a few left the potential's cell as it was.", "In our tests the cohesive energies of 22 transition metals missed by 0.4 eV per atom on average, and a compound carries its elements' errors in proportion.", "The states at the Fermi level are averaged over about 0.1 eV.", "The formation energy is relative to hcp Mg, fcc Ir and α-rhombohedral B.", "Our list of phases has no other structure of this formula, so none was compared."], "structure": {"cell": {"a": 5.549, "c": 2.885}, "sites": [["Mg", "1a", 0, 0, 0], ["Ir", "3g", 0.5, 0, 0.5], ["B", "2c", "1/3", "2/3", 0]], "relaxed_in": "r²SCAN", "before_relaxation": {"source": "a calculated one from the Open Quantum Materials Database", "space_group": "P6/mmm", "cell": {"a": 5.589, "c": 2.899}, "sites": [["Mg", "1a", 0, 0, 0], ["Ir", "3g", 0.5, 0, 0.5], ["B", "2c", "1/3", "2/3", 0]]}}, "values": {"formation_energy_eV_per_atom": -0.424, "energy_above_hull_meV_per_atom": 10, "cohesive_energy_eV_per_atom": 6.33, "band_gap_eV": 0.0, "states_at_fermi_level_per_eV_per_atom": 0.17, "unenhanced_sommerfeld_coefficient_mJ_per_K2_per_mol_of_atoms": 0.39, "density_g_per_cm3": 13.44, "volume_Å3_per_atom": 12.82, "magnetic_order": "none", "formation_energy_with_spin_orbit_eV_per_atom": -0.405, "band_gap_with_spin_orbit_eV": 0.0, "states_at_fermi_level_with_spin_orbit_per_eV_per_atom": 0.15, "dimensions_of_bonding": 3, "is_polar": false, "nearest_neighbours_Å": {"Ir–B": 2.16, "Mg–Mg": 2.89}, "neighbours": {"Mg": "2 Mg at 2.89 Å and 12 Ir at 3.13 Å", "Ir": "4 B at 2.16 Å, 6 Ir (4 at 2.77 and 2 at 2.89 Å) and 4 Mg at 3.13 Å", "B": "6 Ir at 2.16 Å [BIr₆ trigonal prism]"}, "lowest_mixture_of_other_formulas": [{"formula": "Mg6Ir11B6", "space_group": "Pmmm", "share_of_atoms": 0.494, "formation_energy_eV_per_atom": -0.522, "structure_is_by_analogy": true}, {"formula": "Ir4B3", "space_group": "Fmm2", "share_of_atoms": 0.336, "formation_energy_eV_per_atom": -0.26, "structure_is_from": "our own calculations"}, {"formula": "Mg10Ir19B16", "space_group": "I-43m", "share_of_atoms": 0.171, "formation_energy_eV_per_atom": -0.521, "structure_is_from": "the Materials Project"}], "energy_above_that_mixture_meV_per_atom": 10}, "notes_on_the_results": {"notes": ["The relaxed crystal is itself among the listed phases, one from OQMD.", "No lower state came from starting with parallel spins."]}, "run_times": {"relaxation_and_ground_state": ["The learned potential PET-MAD, first guess at the structure, which DFT may not use (6 atoms): 12 s on 4 vCPUs (Intel Xeon).", "Our DFT code, r²SCAN single point, 5 runs (6 atoms): from 3 s to 8 s (both of those: 588 k-points, spin-polarised, light settings) on 4 vCPUs, summing to 24 s.", "Our DFT code, r²SCAN relaxation, 2 runs (6 atoms): 7 s (1,377 k-points, 4 steps) and 9 s (637 k-points, 5 steps) on 4 vCPUs.", "Our DFT code, r²SCAN single point with band energies (6 atoms, 686 k-points, bands at 242 k-points): 5 s on 4 vCPUs (AMD EPYC 9R45).", "Our DFT code, r²SCAN single point with density of states (6 atoms, 270 k-points, 2,160-point k-mesh for the density of states): 7 s on 4 vCPUs (Intel Xeon 6975P-C).", "Our DFT code, r²SCAN+SOC single point with density of states (6 atoms, 270 k-points, 2,160-point k-mesh for the density of states): 17 s on 4 vCPUs (Intel Xeon Platinum 8488C).", "Together these used 5.4 vCPU-minutes."]}}